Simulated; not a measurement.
{"formula": "Ba6Y2W3O18", "space_group": "R-3m", "property": "relaxed structure and formation energy", "method": {"name": "r²SCAN", "program": "dft", "known_error": "On oxides and halides in our tests, it missed measured formation enthalpies by 0.07 eV per atom and volumes by 1% on average. Its competing phases and elements may have used any of our builds. Put on one zero, their energies agreed within 0.13 meV per atom in nine of ten, but about one magnetic run in fifty ended in another state."}, "notes": ["A learned potential took the relaxation's first steps, and DFT finished it. No distortion of lower symmetry was looked for, except any that an order of spins or orbitals brings, so the crystal may be unstable against one.", "The values with spin–orbit coupling rest on a further run, with no atom moved. All the others leave it out.", "The hull is built from a list of measured and predicted phases of these elements, in the same method. Most of those were relaxed by a learned potential and then loosely by DFT, which in a few left the potential's cell as it was.", "In our tests the cohesive energies of 22 transition metals missed by 0.4 eV per atom on average, and a compound carries its elements' errors in proportion.", "A label such as Ba1 counts that element's sites, in the structure's order.", "The formation energy is relative to bcc Ba, hcp Y (ferromagnetic in r²SCAN, unlike the real metal; the moments lower that metal by about 40 meV per Y atom), bcc W and O₂ molecules.", "Our list of phases has no other structure of this formula, so none was compared.", "In a wide-gap oxide of Ti, V, Nb, Ta, Mo or W, the gap in r²SCAN is typically 0 to 15% below the measured edge of absorption, by our tests."], "values": {"formation_energy_eV_per_atom": -3.132, "energy_above_hull_meV_per_atom": 0, "cohesive_energy_eV_per_atom": 6.43, "band_gap_eV": 3.13, "gap_is_direct": false, "least_direct_gap_eV": 3.2, "density_g_per_cm3": 7.11, "volume_Å3_per_atom": 14.84, "magnetic_order": "none", "formation_energy_with_spin_orbit_eV_per_atom": -3.127, "band_gap_with_spin_orbit_eV": 3.1, "least_direct_gap_with_spin_orbit_eV": 3.1, "dimensions_of_bonding": 3, "is_polar": false, "nearest_neighbours_Å": {"W–O": 1.84, "Y–O": 2.18, "Ba–O": 2.73}, "neighbours": {"Ba1 and Ba3": "12 O at 2.73 to 3.12 Å [BaO₁₂ cuboctahedron]", "Ba2": "12 O (3 at 2.82, 6 at 2.98 and 3 at 3.19 Å) [BaO₁₂ anticuboctahedron]", "Y": "6 O (3 at 2.18 and 3 at 2.30 Å) [YO₆ octahedron, angles 87 to 94°]", "W1 and W2": "6 O at 1.84 to 2.04 Å [WO₆ octahedron, uneven bonds, angles 83 to 99°]", "O1 and O2": "1 W at 1.92 to 2.04 Å, 1 Y at 2.18 to 2.30 Å and 4 Ba at 2.82 to 3.19 Å", "O3": "1 W at 1.84 Å and 4 Ba (1 at 2.73, 1 at 2.82 and 2 at 2.98 Å)"}, "shortest_distances_of_other_pairs_Å": {"Ba–W": 3.6, "Ba–Y": 3.6, "Ba–Ba": 3.83}, "lowest_mixture_of_other_formulas": [{"formula": "Ba2WO5", "space_group": "Pnma", "share_of_atoms": 0.828, "formation_energy_eV_per_atom": -2.951, "structure_is_from": "the Materials Project"}, {"formula": "Y2O3", "space_group": "Ia-3", "share_of_atoms": 0.172, "formation_energy_eV_per_atom": -3.871, "structure_is_from": "the Materials Project"}], "energy_above_that_mixture_meV_per_atom": -23}, "structure": {"cell": {"a": 5.894, "c": 42.906}, "sites": [["Ba", "6c", 0, 0, 0.0884], ["Ba", "6c", 0, 0, 0.1872], ["Ba", "6c", 0, 0, 0.3639], ["Y", "6c", 0, 0, 0.2752], ["W", "3a", 0, 0, 0], ["W", "6c", 0, 0, 0.4491], ["O", "18h", 0.1531, 0.8469, 0.4186], ["O", "18h", 0.1546, 0.8454, 0.9743], ["O", "18h", 0.1579, 0.8421, 0.5302]], "relaxed_in": "r²SCAN", "before_relaxation": {"source": "a guess, made by putting other elements into another crystal's structure, and relaxing or resizing it with learned potentials", "space_group": "R-3m", "cell": {"a": 5.887, "c": 43.015}, "sites": [["Ba", "6c", 0, 0, 0.0887], ["Ba", "6c", 0, 0, 0.1871], ["Ba", "6c", 0, 0, 0.3638], ["Y", "6c", 0, 0, 0.2753], ["W", "3a", 0, 0, 0], ["W", "6c", 0, 0, 0.4488], ["O", "18h", 0.1529, 0.8471, 0.4185], ["O", "18h", 0.1547, 0.8453, 0.9744], ["O", "18h", 0.158, 0.842, 0.5303]]}}, "notes_on_the_results": {"notes": ["Through its 12 O, Ba1 shares faces with 7 Ba, 3 Y and 4 W, and corners with 9 Ba. Through its 12 O, Ba2 shares faces with 7 Ba, 1 Y and 3 W, and corners with 9 Ba and 3 W. Through its 12 O, Ba3 shares faces with 6 Ba, 4 Y and 4 W, and corners with 12 Ba. Through its 6 O, Y shares faces with 8 Ba, and corners with 6 W. Through its 6 O, W1 shares faces with 8 Ba, and corners with 6 Y. Through its 6 O, W2 shares faces with 7 Ba, and corners with 3 Ba and 3 Y.", "The relaxed crystal is itself among the listed phases, one built by analogy with a form of Ba₆Lu₂W₃O₁₈.", "No moments survive from a start with parallel spins.", "The band gap is indirect, from Γ to the zone-boundary point k = (0.5, 0, 0.5). The least direct gap lies at the zone-boundary point k = (0.5, 0, 0.5). Here k is in the reciprocal axes of the conventional cell."]}, "run_times": {"relaxation_and_ground_state": ["The learned potential PET-MAD, first guess at the structure, which DFT may not use (29 atoms): 15 s on 4 vCPUs (Intel Xeon).", "r²SCAN single point, 2 runs (29 atoms): 8 s (16 k-points) and 18 s (25 k-points, spin-polarised) on 4 vCPUs (AMD EPYC).", "r²SCAN single point (29 atoms, 100 k-points): 11 s on 16 vCPUs (AMD EPYC).", "r²SCAN relaxation (29 atoms, 25 k-points, 6 steps): 11 s on 16 vCPUs (AMD EPYC).", "r²SCAN single point with band energies, 2 runs (29 atoms, 25 k-points): 12 s (bands at 34 k-points) and 15 s (bands at 27 k-points) on 16 vCPUs (AMD EPYC).", "r²SCAN+SOC single point with band energies (29 atoms, 16 k-points, bands at 9 k-points): 21 s on 16 vCPUs (AMD EPYC).", "Together these used 21 vCPU-minutes."]}}